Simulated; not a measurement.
{"formula": "C", "space_group": "Fd-3m", "property": "a dopant's or impurity's charge states, levels and formation energy", "of": {"defect": "Nb on C's site"}, "series": ["Guests on C's site in C (Fd-3m)", "Nb on C's site in different crystals"], "results": {"r²SCAN": {"method": {"name": "r²SCAN supercell at one k-point, searched from several starting structures in PBEsol, with more supplied afterwards, corrected for its size, and set against HSE06's band edges, with the energies of the states that are stable or nearly so from a larger supercell of 280 atoms", "program": "VASP 6.6.1 for the supercells and the alignment of the band edges, and our DFT code for the host's permittivities, gap in HSE06 and competing phases, with our own scripts for the search, the relaxations and the size correction", "known_error": "As it's run here, against 33 measured levels of 4d and 5d metals on a site (21 in Si or Ge), this method was 0.18 eV off on average, or 14% of the gap (35% at worst), and mostly too high, where guessing mid-gap is 26% off. Any that it didn't find in the gap (5) count as at its edge. That passed our mark. The tests of the method as it's run here weren't blind: the calculation, and our rules for which values count, were refined after results on those cases had been seen, though nothing was fitted to them. Formation energies were checked only for 8 interstitial 3d metals in Si, and were 0.43 eV (16%) from measured ones on average, and mostly too low.", "formation_energies": "They are VASP's, all lowered by 0.03 eV, which is our DFT code's difference from it on single points at a charge of 0, each with its own elements. That is because VASP's PAW files here are lighter."}, "values": {"host_band_gap_in_HSE06_eV": 5.3, "stable_charges": [1, 0, -1], "transition_levels": [{"charges": "+1/0", "above_valence_band_eV": 2.53, "below_conduction_band_eV": 2.77}, {"charges": "0/-1", "above_valence_band_eV": 3.67, "below_conduction_band_eV": 1.63}], "formation_energy_with_fermi_level_at_valence_band_top_eV": {"+1": 12.38, "0": 14.92, "-1": 18.58, "-2": 24.84, "-3": 29.85}, "formation_energy_with_fermi_level_in_mid_gap_eV": 14.92, "growth_for_these_energies": {"favours_the_defect": "most", "chemical_potentials_from_elements_at_0_K_eV": {"Nb": -1.38, "C": 0.12}, "in_equilibrium_with": ["solid NbC from the Materials Project"]}, "unpaired_electrons": {"+1": 0, "0": 1, "-1": 2}, "capture_of_a_carrier": {"charge_before": 1, "captures": "electron", "zero_phonon_line_eV": 2.76, "relaxation_energy_eV": 0.75, "mean_phonon_energy_meV": 52, "huang_rhys_factor": 14.4, "classical_barrier_to_nonradiative_capture_eV": 1.34, "emission_peak_if_radiative_eV": 2.01, "emission_width_at_300_K_eV": 0.53}}, "bader_charges": {"method": "Bader's partition of r²SCAN's density in our DFT code, on VASP's structures and spins, in units of e. They are usually much smaller than formal charges.", "by_the_cell's_charge": {"+1": {"guest": 1.81, "atom_that_it_replaces": 0.0, "nearest_neighbours": [{"element": "C", "count": 7, "mean_charge": -0.27, "in_the_perfect_crystal": 0.0}]}, "0": {"guest": 1.6, "atom_that_it_replaces": 0.0, "nearest_neighbours": [{"element": "C", "count": 4, "mean_charge": -0.35, "in_the_perfect_crystal": 0.0}]}, "−1": {"guest": 1.31, "atom_that_it_replaces": 0.0, "nearest_neighbours": [{"element": "C", "count": 4, "mean_charge": -0.3, "in_the_perfect_crystal": 0.0}]}}}, "second_code": {"method": "Our DFT code repeated the stable states in r²SCAN as single points on VASP's structures and spins, with its own PAW files and its own energies of the elements. It then searched each for a lower electronic state, with the spin free and the atoms held. The structures, the band edges, any change in a larger supercell and any hydrogen-like estimate are taken from the first calculation, so those aren't checked.", "levels_above_valence_band": {"(+1/0)": {"VASP_eV": 2.53, "dft_eV": 2.54, "difference_as_percent_of_the_gap": 0.1}, "(0/−1)": {"VASP_eV": 3.67, "dft_eV": 3.67, "difference_as_percent_of_the_gap": 0.1}}, "formation_energy_from_the_elements_in_mid_gap": {"VASP_eV": 13.45, "dft_eV": 13.42, "difference_as_percent": -0.2}, "search_by_charge": {"+1": "It found no state more than 0.05 eV lower.", "0": "It found no state more than 0.05 eV lower.", "−1": "It found no state more than 0.05 eV lower."}}, "g0w0": {"method": "Our DFT code ran G₀W₀ from r²SCAN, without spin–orbit coupling, on the host's own cell, with a k-mesh of 6×6×6, and on the defect's closed shells, with the supercell's 128 sites and one k-point. A closed shell's quasiparticle gives the level with the atoms held, and our own code corrects that for the cell's size, taking its charge as a point. VASP's energy of the relaxation that follows is added where an electron leaves, and subtracted where one arrives. A level that takes several electrons at once is the mean of its steps. These levels weren't converged in the cell's size or checked against measurements, and a d or f level can depend strongly on the functional from which G₀W₀ starts.", "host's_gap_eV": 5.78, "levels": {"(+1/0)": {"r²SCAN's_level_as_percent_of_HSE06's_gap": 48, "G₀W₀'s_level_above_its_valence_band_eV": 2.74, "as_percent_of_its_gap": 47, "steps": [{"from_charge": 1, "to_charge": 0, "G₀W₀'s_level_with_the_atoms_held_eV": 3.64, "change_in_a_larger_supercell_eV": -0.25}]}}}}, "HSE06": {"method": {"name": "HSE06 supercell at one k-point, with the atoms relaxed from where r²SCAN left them after a search in PBEsol, and from the structures that were supplied afterwards, and corrected for its size, with r²SCAN's changes of energy in a larger supercell of 280 atoms", "program": "Our DFT code, after the semilocal runs in VASP 6.6.1, with our own scripts for the search, the relaxations and the size correction", "known_error": "As it's run here, against 33 measured levels of 4d and 5d metals on a site (21 in Si or Ge), this method was 0.12 eV off on average, or 10% of the gap (32% at worst), and mostly too high, where guessing mid-gap is 26% off. Any that it didn't find in the gap (6) count as at its edge. That passed our mark. The tests of the method as it's run here weren't blind: the calculation, and our rules for which values count, were refined after results on those cases had been seen, though nothing was fitted to them."}, "values": {"host_band_gap_eV": 5.3, "stable_charges": [1, 0, -1], "transition_levels": [{"charges": "+1/0", "above_valence_band_eV": 2.47, "below_conduction_band_eV": 2.83}, {"charges": "0/-1", "above_valence_band_eV": 3.66, "below_conduction_band_eV": 1.63}]}}, "DD-RSH-CAM": {"method": {"name": "DD-RSH-CAM supercell at one k-point, with the atoms relaxed from where r²SCAN left them after a search in PBEsol, and from the structures that were supplied afterwards, and corrected for its size, with r²SCAN's changes of energy in a larger supercell of 280 atoms", "program": "Our DFT code, after the semilocal runs in VASP 6.6.1, with our own scripts for the search, the relaxations and the size correction", "known_error": "As it's run here, against 31 measured levels of 4d and 5d metals on a site (21 in Si or Ge), this method was 0.17 eV off on average, or 13% of the gap (32% at worst), and mostly too high, where guessing mid-gap is 25% off. Any that it didn't find in the gap (6) count as at its edge. That passed our mark. It gave no value for 2 more. The tests of the method as it's run here weren't blind: the calculation, and our rules for which values count, were refined after results on those cases had been seen, though nothing was fitted to them."}, "values": {"host_band_gap_eV": 5.56, "stable_charges": [1, 0, -1], "transition_levels": [{"charges": "+1/0", "above_valence_band_eV": 2.63, "below_conduction_band_eV": 2.93}, {"charges": "0/-1", "above_valence_band_eV": 3.78, "below_conduction_band_eV": 1.78}], "capture_of_a_carrier": {"charge_before": 1, "captures": "electron", "zero_phonon_line_eV": 2.93, "relaxation_energy_eV": 0.8, "mean_phonon_energy_meV": 54, "huang_rhys_factor": null, "classical_barrier_to_nonradiative_capture_eV": 1.41, "emission_peak_if_radiative_eV": 2.13, "emission_width_at_300_K_eV": 0.55}}}}, "formation_energy_from_the_elements_in_mid_gap": {"about": "The guest comes from its element at 0 K, and any atom that it replaces returns to its own, so no compound limits their chemical potentials. The Fermi level is in the middle of HSE06's gap, and each method has its own lowest charge there. The elements have r²SCAN's structures and magnetic orders in each method, but for weak moments and moves worth under 0.05 eV, and any change that r²SCAN found in a larger supercell is added in each. Unless it's noted otherwise, the r²SCAN and rev-vdW-DF2 values are VASP's, shifted by our DFT code's difference from it on single points in r²SCAN. The HSE06 value comes from the same code and supercells as its levels, with no dispersion forces. The rev-vdW-DF2 value comes from single points in VASP on r²SCAN's structures and spins, at each charge within 0.5 eV of the lowest in r²SCAN. HSE06's and rev-vdW-DF2's formation energies haven't been checked against measurements. HSE06's value rests on elemental Nb, and a hybrid is poorly suited to a metal with partly filled d bands.", "r²SCAN": {"program": "VASP, shifted towards our DFT code", "charge": 0, "energy_eV": 13.42}, "HSE06": {"program": "our DFT code", "charge": 0, "energy_eV": 13.25, "by_charge_with_fermi_level_at_valence_band_top_eV": {"+1": 10.78, "0": 13.25, "−1": 16.91}}, "rev-vdW-DF2": {"program": "VASP, shifted towards our DFT code", "charge": 0, "energy_eV": 13.54}, "agreement": {"on_the_sign": "they agree", "spread_eV": 0.29, "spread_as_percent_of_the_mean_size": 2}}, "explaining_quantities": {"about": "These are for the first supercell, and the charges that came out stable, except those whose energy is only an estimate. Each functional relaxes from the last one's structure, and stops once it's predicted to gain under 8 meV more (16 in r²SCAN, after its first step), so distances may be a few hundredths of an Å off its own minimum, or still the last one's. One k-point can split bonds that should be equal, by as much as 6% for a soft centre in a narrow gap, and so a splitting of that size doesn't show a real distortion. A guest's move off its site may be false too. Orbitals are Kohn–Sham ones at the supercell's one k-point, which misses the band edges, and count from that functional's own valence-band top with no correction for the cell's charge, so they aren't transition levels. The nearest atoms needn't all be bonded.", "host_band_edges_on_r²SCAN's_structure_with_the_mean_potentials_aligned": {"r²SCAN": {"valence_band_top_eV": 0.0, "conduction_band_bottom_eV": 4.33}, "HSE06": {"valence_band_top_eV": -0.6, "conduction_band_bottom_eV": 4.7}}, "host_static_permittivity_in_r²SCAN_principal_values": [5.8, 5.8, 5.8], "r²SCAN": {"moments_and_shares": "within VASP's atomic spheres", "nearest_atoms_of_the_replaced_atom_Å": {"C": [1.54, 1.54, 1.54, 1.54]}, "by_charge": {"+1": {"nearest_atoms_Å": {"C": [1.83, 1.83, 1.84, 2.11, 2.19, 2.19, 2.2]}, "guest_off_its_site_Å": 0.52, "largest_move_of_a_host_atom_Å": 0.38, "the_cell's_moment_μB": 0, "highest_filled_orbital": {"eV": -0.3, "percent_on_the_guest": 8}, "lowest_empty_orbital": {"eV": 2.94, "percent_on_the_guest": 73}}, "0": {"nearest_atoms_Å": {"C": [1.85, 1.85, 1.89, 1.89]}, "guest_off_its_site_Å": 0.1, "largest_move_of_a_host_atom_Å": 0.37, "the_cell's_moment_μB": 1, "moment_on_the_guest_μB": 0.71, "highest_filled_orbital": {"eV": 2.17, "percent_on_the_guest": 80}, "lowest_empty_orbital": {"eV": 2.87, "percent_on_the_guest": 79}}, "-1": {"nearest_atoms_Å": {"C": [1.87, 1.87, 1.88, 1.88]}, "guest_off_its_site_Å": 0.02, "largest_move_of_a_host_atom_Å": 0.34, "the_cell's_moment_μB": 2, "moment_on_the_guest_μB": 1.33, "highest_filled_orbital": {"eV": 3.18, "percent_on_the_guest": 79}, "lowest_empty_orbital": {"eV": 4.77, "percent_on_the_guest": 46}}}}, "HSE06": {"moments_and_shares": "Hirshfeld's and Voronoi's, in our DFT code", "nearest_atoms_of_the_replaced_atom_Å": {"C": [1.54, 1.54, 1.54, 1.54]}, "by_charge": {"+1": {"nearest_atoms_Å": {"C": [1.82, 1.83, 1.83, 2.12, 2.18, 2.18, 2.19]}, "guest_off_its_site_Å": 0.53, "largest_move_of_a_host_atom_Å": 0.38, "the_cell's_moment_μB": 0, "highest_filled_orbital": {"eV": -0.33, "percent_on_the_guest": 5}, "lowest_empty_orbital": {"eV": 3.98, "percent_on_the_guest": 50}}, "0": {"nearest_atoms_Å": {"C": [1.86, 1.86, 1.9, 1.9]}, "guest_off_its_site_Å": 0.1, "largest_move_of_a_host_atom_Å": 0.38, "the_cell's_moment_μB": 1, "moment_on_the_guest_μB": 0.65, "highest_filled_orbital": {"eV": 2.12, "percent_on_the_guest": 57}, "lowest_empty_orbital": {"eV": 3.95, "percent_on_the_guest": 54}}, "-1": {"nearest_atoms_Å": {"C": [1.88, 1.88, 1.89, 1.89]}, "guest_off_its_site_Å": 0.02, "largest_move_of_a_host_atom_Å": 0.35, "the_cell's_moment_μB": 2, "moment_on_the_guest_μB": 1.23, "highest_filled_orbital": {"eV": 3.29, "percent_on_the_guest": 55}, "lowest_empty_orbital": {"eV": 5.77, "percent_on_the_guest": 20}}}}, "DD-RSH-CAM": {"moments_and_shares": "Hirshfeld's and Voronoi's, in our DFT code", "nearest_atoms_of_the_replaced_atom_Å": {"C": [1.54, 1.54, 1.54, 1.54]}, "by_charge": {"+1": {"nearest_atoms_Å": {"C": [1.82, 1.83, 1.83, 2.12, 2.18, 2.18, 2.19]}, "guest_off_its_site_Å": 0.53, "largest_move_of_a_host_atom_Å": 0.38, "the_cell's_moment_μB": 0, "highest_filled_orbital": {"eV": -0.34, "percent_on_the_guest": 5}, "lowest_empty_orbital": {"eV": 4.35, "percent_on_the_guest": 48}}, "0": {"nearest_atoms_Å": {"C": [1.86, 1.86, 1.9, 1.9]}, "guest_off_its_site_Å": 0.1, "largest_move_of_a_host_atom_Å": 0.37, "the_cell's_moment_μB": 1, "moment_on_the_guest_μB": 0.65, "highest_filled_orbital": {"eV": 2.03, "percent_on_the_guest": 57}, "lowest_empty_orbital": {"eV": 4.28, "percent_on_the_guest": 53}}, "-1": {"nearest_atoms_Å": {"C": [1.88, 1.88, 1.89, 1.89]}, "guest_off_its_site_Å": 0.02, "largest_move_of_a_host_atom_Å": 0.35, "the_cell's_moment_μB": 2, "moment_on_the_guest_μB": 1.23, "highest_filled_orbital": {"eV": 3.16, "percent_on_the_guest": 55}, "lowest_empty_orbital": {"eV": 6.06, "percent_on_the_guest": 18}}}}}, "structure": {"host": {"relaxed_in": "r²SCAN", "relaxed_by": "our DFT code", "origin_choice": 2, "cell": {"a": 3.56}, "sites": [["C", "8a", 0.125, 0.125, 0.125]], "starting_structure": "a measured one from the Crystallography Open Database"}, "defect_in_r²SCAN": {"supercell_vectors_Å": [[7.119, -7.119, 0.0], [7.119, 0.0, 7.119], [0.0, -7.119, 7.119]], "the_16_nearest_atoms_from_the_guest_by_charge_Å": {"+1": [["C", -0.75, -1.48, -0.76], ["C", -0.75, 0.77, 1.49], ["C", 1.5, 0.75, -0.75], ["C", 1.24, -1.21, 1.21], ["C", -1.52, -0.34, -1.54], ["C", -1.52, 1.54, 0.34], ["C", 0.36, 1.54, -1.53], ["C", -2.39, 0.58, -0.58], ["C", -0.57, 0.58, -2.4], ["C", -0.57, 2.4, -0.58], ["C", -1.53, -2.15, 0.29], ["C", -1.53, -0.29, 2.15], ["C", 0.31, -2.15, -1.54], ["C", 0.31, 1.54, 2.15], ["C", 2.17, -0.29, -1.53], ["C", 2.17, 1.54, 0.29]], "0": [["C", -1.0, -1.1, -1.1], ["C", -1.0, 1.11, 1.1], ["C", 1.2, 1.04, -1.03], ["C", 1.2, -1.04, 1.03], ["C", -1.74, -0.03, -1.83], ["C", -1.74, 0.03, 1.83], ["C", -1.74, -1.83, -0.03], ["C", -1.74, 1.83, 0.03], ["C", 0.12, -1.8, 1.8], ["C", 0.12, 1.8, -1.8], ["C", 0.08, -1.82, -1.82], ["C", 0.08, 1.82, 1.82], ["C", 1.93, 0.02, -1.82], ["C", 1.93, -0.02, 1.82], ["C", 1.94, -1.82, 0.02], ["C", 1.94, 1.82, -0.02]], "-1": [["C", -1.06, 1.09, 1.09], ["C", -1.06, -1.09, -1.09], ["C", 1.1, 1.08, -1.08], ["C", 1.1, -1.08, 1.08], ["C", -1.8, 1.82, 0.03], ["C", -1.8, -1.82, -0.03], ["C", -1.8, 0.03, 1.82], ["C", -1.8, -0.03, -1.82], ["C", 0.0, 1.82, 1.82], ["C", 0.0, -1.82, -1.82], ["C", 0.05, 1.82, -1.82], ["C", 0.05, -1.82, 1.82], ["C", 1.84, 1.82, -0.03], ["C", 1.84, -1.82, 0.03], ["C", 1.84, -0.03, 1.82], ["C", 1.84, 0.03, -1.82]]}}}, "notes": {"on all the methods": ["Charges from +1 to −3 were calculated, in a supercell of 128 atoms whose images lie 10.1 Å apart. There, at one mean-value k-point, away from Γ, VASP relaxed 41 defect structures with PBEsol, and then, with r²SCAN, the best at each charge that the defect held. A relaxation stops, often at its first step in the second functional, once it is predicted to gain under 4 meV more in the first or 8 meV in the second (16 after its first step), and that gain is counted. One that runs out of steps may have up to 50 meV left. The size correction (after Kumagai and Oba) uses a static permittivity of 5.8. Of the structures in PBEsol, 20 began from random distortions, at charges of +1, 0 and −1. Where PBEsol left other forms near the best there, the lowest few were relaxed in r²SCAN too. Last, four in PBEsol began from the best structure of a nearby charge. That stage found no clearly lower state that is counted. After all that, one more structure was supplied, since other runs of ours suggested a lower state or a further stable charge. At −3 there was one from a separate search of ours for the same defect, in r²SCAN and HSE06, whose moves of the atoms were copied from a wider supercell. That one was relaxed in r²SCAN in the first supercell and, if it was sound there, in the larger one, which decides. That lowered r²SCAN's own state by 1.99 eV at −3. No such find was supplied at other charges, whose changes in the larger supercell stay as they were.", "At a charge of −1 and −3 the larger supercell changed the energy by far more than is usual, so the two cells may have relaxed to different structures, and the energies and levels there are less sure.", "Only the nearest neighbours are listed, so longer bonds may be left out.", "Every value leaves out spin–orbit coupling, which in r²SCAN hardly changes the host's gap.", "The host was relaxed with its symmetry kept. On a coarser k-mesh that both codes took, VASP's gap with the supercell's PAW files differs from our DFT code's in HSE06 by −0.018 eV (−0.3%), and in DD-RSH-CAM by −0.009 eV (−0.2%).", "DD-RSH-CAM's share of exact exchange comes from the electronic permittivity in r²SCAN, and wasn't made self-consistent. Fitted to the screening in the random-phase approximation on r²SCAN's bands, its inverse range is 1.68 Å⁻¹.", "The search can still miss a lower structure. In 91 settled defects of a random sample, twelve further random starting structures at each charge that they held lowered the least energy at some Fermi level by over 0.1 eV in 11, in r²SCAN's first supercell. The median of those falls was 0.4 eV (17% of the gap), and the largest 1.9 eV. Counting unstable charges too, 27 of 424 states fell by over 0.1 eV. This record's values include no such further random structures.", "To scale any error here, 0.1 eV is 1.9% of this crystal's gap in HSE06. The tests and other runs of ours that the methods' notes cite mostly used earlier builds of the programs."], "on r²SCAN": ["Aligned by the mean electrostatic potential, HSE06's valence-band top lies 0.60 eV below r²SCAN's, and its conduction-band bottom 0.38 eV above r²SCAN's, whose gap is 4.33 eV with the supercell's settings. Unless it is said below, a deep level stays put while those edges move, so its depth changes by that edge's shift.", "With r²SCAN, VASP also relaxed the states that are stable or nearly so in a larger supercell, of 280 atoms whose images lie 12.8 Å apart, and corrected them likewise. That changed their energies by −0.11 eV at +1, −0.36 eV at 0, −0.59 eV at −1 and −1.04 eV at −3. The results include those changes, while the structures are the first cell's. Any other charge takes the change of the nearest one that was repeated. Counting from the valence-band top, the first cell alone gave (+1/0) at 2.79 eV; (0/−1) at 3.90 eV. A still larger cell might move (+1/0), (0/−1) and the formation energy by up to as much again, either way.", "At a charge of +1, it has 7 C at 1.83 to 2.20 Å, where C had 4 C at 1.54 Å, and lies 0.5 Å off the site. At a charge of 0, with one unpaired electron and 77% of the atoms' spin on one Nb, it has 4 C at 1.85 to 1.89 Å, where C had 4 C at 1.54 Å. At a charge of −1, with two unpaired electrons and 76% of the atoms' spin on one Nb, it has 4 C at 1.88 Å, where C had 4 C at 1.54 Å.", "At a charge of −3 it or the atoms near it can rearrange, but the best such structure that was found misses being stable by 0.67 eV where it comes nearest: it has 7 C at 1.87 to 2.22 Å, where C had 4 C at 1.54 Å, and lies 0.9 Å off the site, and one C atom has moved 1.3 Å away from the defect's site.", "At a charge of +1 the defect can capture an electron from the conduction-band bottom, which frees 2.76 eV. The atoms then move, by 4.5 amu^½ Å in mass-weighted distance, and give 0.75 eV to phonons, so the emission peaks at 2.01 eV. That relaxation includes its change of +0.11 eV from the first supercell to the larger one in r²SCAN, since that cell changed the two charges' energies unequally. By the forces that set off that motion, the phonons' mean energy is 52 meV, and so the Huang–Rhys factor is 14. That makes the band 0.47 eV wide at half its height in the cold, and 0.53 eV at 300 K. The two states' parabolas cross 1.3 eV up, which is the classical barrier to capture without light. Any error in HSE06's gap passes into these energies. Stiff modes rule the phonons' mean energy, so the Huang–Rhys factor is a lower bound. This isn't the light of a transition within Nb's own d or f shells, which wasn't calculated. In our tests of an earlier version of this method in GaN, emission peaks were 0.15 to 0.9 eV too low, or 4 to 26% of its gap.", "Where Nb has a partly filled d or f shell, its levels are less sure, since r²SCAN misplaces such a shell.", "The supercell's shape and volume were held, and the strain around this Nb reaches its images, so the formation energies may be too high or too low.", "The size correction reaches 2.7 eV in the first supercell, so the energy at a charge of −3 is less sure. HSE06 often makes so wide a gap too narrow, by a few tenths of an eV or, in the widest, by over 2 eV, so levels may lie further from one edge or both than is given, and one just inside the true gap may be missed. The edges' error also passes into the formation energies of charged states, and of those with a shallow or localised carrier.", "The chemical potentials rest on energies at 0 K in r²SCAN, by our DFT code, of the elements, the host and any competing phases, each relaxed within its symmetry and searched for lower magnetic states in small cells. Those phases were picked from lists of known and predicted crystals by earlier calculations and learned potentials' estimates, so one may have been missed. Unmeasured cells that seem to be only the host with a little of the guest weren't counted.", "Carbon's chemical potential is diamond's own, counted from graphite."], "on HSE06": ["Our DFT code then relaxed the perfect cell and six of the defect's structures in HSE06, on the same lattice. The perfect cell's atoms hardly moved. The valence-band top is the perfect cell's highest level, moved by HSE06's step from its k-point to the true top, and the gap of 5.3 eV is HSE06's by our DFT code.", "At each structure's end our DFT code searched for a lower electronic state, with the net spin free. The atoms were held in that search, so it can miss a state that is lower only once they have moved. For the states that count it found none more than 0.03 eV lower.", "Last, this hybrid relaxed the defect straight from each supplied structure. At −3 that gave the state that counts, whose gain on relaxing is from there.", "With r²SCAN, VASP also relaxed the states that are stable or nearly so in a larger supercell, of 280 atoms whose images lie 12.8 Å apart, and corrected them likewise. That changed their energies by −0.11 eV at +1, −0.36 eV at 0, −0.59 eV at −1 and −1.04 eV at −3. HSE06 wasn't run in that cell, and its energies at those charges are given the same changes. A still larger cell might move a level by up to as much again, either way. Any other charge takes the change of the nearest one that was repeated.", "Counting from the valence-band top, the study from r²SCAN's energies, in the same gap, has (+1/0) at 2.53 eV; (0/−1) at 3.67 eV.", "At a charge of +1, it has 7 C at 1.82 to 2.19 Å, where C had 4 C at 1.54 Å, and lies 0.5 Å off the site. At a charge of 0, with one unpaired electron and 65% of the atoms' spin on one Nb, it has 4 C at 1.86 to 1.90 Å, where C had 4 C at 1.54 Å. At a charge of −1, with two unpaired electrons and 61% of the atoms' spin on one Nb, it has 4 C at 1.89 Å, where C had 4 C at 1.54 Å.", "At a charge of −3 it can rearrange, but the best such structure that was found misses being stable by 0.60 eV where it comes nearest: it has 7 C at 1.86 to 2.22 Å, where C had 4 C at 1.54 Å, and lies 0.9 Å off the site, and one C atom has moved 1.3 Å away from the defect's site.", "The defect's own relaxation in HSE06 gained 0.00 eV at +1, 0.01 eV at 0, 0.02 eV at −1, 0.02 eV at −2 and 0.22 eV at −3.", "That relaxation includes its change of +0.11 eV from the first supercell to the larger one in r²SCAN, since that cell changed the two charges' energies unequally. By the forces that set off that motion, the phonons' mean energy is 54 meV. That makes the band 0.49 eV wide at half its height in the cold, and 0.56 eV at 300 K. The two states' parabolas cross 1.3 eV up, which is the classical barrier to capture without light. Any error in HSE06's gap passes into these energies. Stiff modes rule the phonons' mean energy, and far softer ones the atoms' motion, so that Huang–Rhys factor can't be trusted. This isn't the light of a transition within Nb's own d or f shells, which wasn't calculated. This hybrid's light, as it's calculated here, wasn't checked against measurement.", "Where Nb has a partly filled d or f shell, its levels are less sure, since its starting structures and spins come mostly from semilocal functionals, and a hybrid too can misplace such a shell.", "HSE06 often makes so wide a gap too narrow, by a few tenths of an eV or, in the widest, by over 2 eV, so levels may lie further from one edge or both than is given, and one just inside the true gap may be missed."], "on DD-RSH-CAM": ["Our DFT code then relaxed the perfect cell and six of the defect's structures in DD-RSH-CAM, on the same lattice. The perfect cell's atoms hardly moved. The valence-band top is the perfect cell's highest level, moved by DD-RSH-CAM's step from its k-point to the true top, and the gap of 5.6 eV is DD-RSH-CAM's by our DFT code. DD-RSH-CAM's share of exact exchange falls from 100% at short range to 17% at long range, which is the inverse of the crystal's electronic permittivity, and is half way between at 0.3 Å.", "At each structure's end our DFT code searched for a lower electronic state, with the net spin free. The atoms were held in that search, so it can miss a state that is lower only once they have moved. For the states that count it found none more than 0.03 eV lower.", "Last, this hybrid relaxed the defect straight from each supplied structure. At −3 that gave the state that counts, whose gain on relaxing is from there.", "With r²SCAN, VASP also relaxed the states that are stable or nearly so in a larger supercell, of 280 atoms whose images lie 12.8 Å apart, and corrected them likewise. That changed their energies by −0.11 eV at +1, −0.36 eV at 0, −0.59 eV at −1 and −1.04 eV at −3. DD-RSH-CAM wasn't run in that cell, and its energies at those charges are given the same changes. A still larger cell might move a level by up to as much again, either way. Any other charge takes the change of the nearest one that was repeated.", "As the Fermi level rises through the gap, the defect's charge goes from +1 to 0, then −1. (+1/0) lies 2.63 eV above the valence-band top and 2.93 eV below the conduction-band bottom. (0/−1) lies 3.78 eV above the valence-band top and 1.78 eV below the conduction-band bottom.", "Counting from the valence-band top, the study from r²SCAN's energies, in HSE06's gap of 5.3 eV, has (+1/0) at 2.53 eV; (0/−1) at 3.67 eV. That puts (+1/0) 2.76 eV and (0/−1) 1.63 eV below HSE06's conduction-band bottom.", "At a charge of +1, it has 7 C at 1.82 to 2.19 Å, where C had 4 C at 1.54 Å, and lies 0.5 Å off the site. At a charge of 0, with one unpaired electron and 64% of the atoms' spin on one Nb, it has 4 C at 1.86 to 1.90 Å, where C had 4 C at 1.54 Å. At a charge of −1, with two unpaired electrons and 61% of the atoms' spin on one Nb, it has 4 C at 1.89 Å, where C had 4 C at 1.54 Å.", "At a charge of −3 it can rearrange, but the best such structure that was found misses being stable by 0.52 eV where it comes nearest: it has 7 C at 1.86 to 2.22 Å, where C had 4 C at 1.54 Å, and lies 0.9 Å off the site, and one C atom has moved 1.3 Å away from the defect's site.", "The defect's own relaxation in DD-RSH-CAM gained 0.00 eV at +1, 0.01 eV at 0, 0.01 eV at −1, 0.01 eV at −2 and 0.24 eV at −3.", "At a charge of +1 the defect can capture an electron from the conduction-band bottom, which frees 2.93 eV. The atoms then move, by 4.6 amu^½ Å in mass-weighted distance, and give 0.80 eV to phonons, so the emission peaks at 2.13 eV. That relaxation includes its change of +0.11 eV from the first supercell to the larger one in r²SCAN, since that cell changed the two charges' energies unequally. By the forces that set off that motion, the phonons' mean energy is 54 meV. That makes the band 0.49 eV wide at half its height in the cold, and 0.55 eV at 300 K. The two states' parabolas cross 1.4 eV up, which is the classical barrier to capture without light. Any error in DD-RSH-CAM's gap passes into these energies. Stiff modes rule the phonons' mean energy, and far softer ones the atoms' motion, so that Huang–Rhys factor can't be trusted. This isn't the light of a transition within Nb's own d or f shells, which wasn't calculated. This hybrid's light, as it's calculated here, wasn't checked against measurement.", "Where Nb has a partly filled d or f shell, its levels are less sure, since its starting structures and spins come mostly from semilocal functionals, and a hybrid too can misplace such a shell."]}, "run_times": ["HSE06 single point, with a search for lower states, in our DFT code (128 atoms): 159 s on 8 vCPUs (AMD EPYC).", "HSE06 relaxation, with a search for lower states, in our DFT code, 6 runs (128 atoms): 114 to 1,017 s each on 8 vCPUs (AMD EPYC, Intel Xeon).", "HSE06 band edges of the host in our DFT code (2 atoms): 4 s on 16 vCPUs (AMD EPYC).", "DD-RSH-CAM single point, with a search for lower states, in our DFT code (128 atoms): 202 s on 8 vCPUs (AMD EPYC).", "DD-RSH-CAM relaxation, with a search for lower states, in our DFT code, 6 runs (128 atoms): 118 to 898 s each on 8 vCPUs (AMD EPYC).", "DD-RSH-CAM band edges of the host in our DFT code (2 atoms): 6 s on 16 vCPUs (AMD EPYC).", "HSE06 relaxation, with a search for lower states, in our DFT code (128 atoms): 29 s on one H100.", "HSE06 single point, with a search for lower states, in our DFT code (128 atoms): 19 s on one H200.", "DD-RSH-CAM relaxation, with a search for lower states, in our DFT code (128 atoms): 29 s on one H100.", "DD-RSH-CAM single point, with a search for lower states, in our DFT code (128 atoms): 35 s on one H200.", "HSE06 single point of a reference in our DFT code, 2 runs (1 to 4 atoms): 13 to 16 s each on 8 vCPUs (AMD EPYC).", "r²SCAN single point, with a search for lower states, in our DFT code, 4 runs (128 atoms): 28 to 205 s each on 8 vCPUs (AMD EPYC, Intel Xeon).", "r²SCAN single point of a reference in our DFT code, 2 runs (1 to 4 atoms): 4 s each on 8 vCPUs (AMD EPYC).", "G₀W₀ of the host in our DFT code (2 atoms): 8 s on 16 vCPUs (AMD EPYC).", "G₀W₀ of a doped supercell in our DFT code (128 atoms): 69 s on 16 vCPUs (Intel Xeon)."]}